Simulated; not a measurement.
{"formula": "Ag2BeSnSe4", "space_group": "I-42m", "property": "point defect", "of": {"defect": "Li on Be's site"}, "method": {"name": "HSE06 supercell at one k-point, with the atoms held where r²SCAN+rVV10 left them after a search in PBEsol, and corrected for its size", "program": "VASP 6.6.1, with our DFT code for the band gap and the permittivities, and pydefect 0.10.1 for the correction"}, "notes": ["Charges from +1 to −1 were calculated, in a supercell of 48 atoms whose images lie 10.8 Å apart. There, at one mean-value k-point, away from Γ, VASP relaxed eight defect structures with PBEsol, and then, with r²SCAN+rVV10, the best at each charge that the defect held. A relaxation stops, often at its first step in the second functional, once it is predicted to gain under 4 meV more in the first or 8 meV in the second, and that gain is counted. One that runs out of steps may have up to 50 meV left. The size correction (after Kumagai and Oba) uses a static permittivity of 9.5 to 12.0 by axis, from our DFT code's perturbation theory with r²SCAN. That functional gives this crystal a direct gap of only 0.19 eV, so the permittivity is a rough one, from a coarse k-mesh that avoids the points of high symmetry.", "Only the nearest neighbours are listed, so longer bonds may be left out.", "The remaining notes are on the crystal's structure and ground state.", "The ground state's two gaps alone don't show whether spin–orbit coupling has inverted the bands.", "r²SCAN+rVV10 puts Cu's and Ag's filled d levels too high, so such a compound's gap is typically 0.6 to 1.1 eV too narrow, and can close."], "caution": "Some of these results are doubtful; see the notes after them.", "values": {"host_band_gap_eV": 0.72, "stable_charges": [0, -1], "transition_levels": [{"charges": "0/-1", "above_valence_band_eV": null, "below_conduction_band_eV": null}]}, "structure": {"cell": {"a": 5.52, "c": 12.643}, "sites": [["Ag", "4d", 0, 0.5, 0.25], ["Be", "2a", 0, 0, 0], ["Sn", "2b", 0, 0, 0.5], ["Se", "8i", 0.2254, 0.2254, 0.1116]], "relaxed_in": "r²SCAN+rVV10", "starting_structure": "a calculated one, made by putting other elements into a structure from the Materials Project or the Crystallography Open Database and relaxing it with the learned potential PET-OMat"}, "ground_state": {"method": "r²SCAN+rVV10", "program": "our DFT code", "energy_above_hull_meV_per_atom": 54, "magnetic_order": "none"}, "notes_on_the_results": {"notes": ["VASP then ran HSE06 on two of the defect's structures and on the perfect cell, with the atoms held. Those are the states that were stable in r²SCAN or might become so, and the hybrid hasn't tested any other charge. The valence-band top is the perfect cell's highest level, moved by r²SCAN's step from its k-point to the true top, and the gap of 0.7 eV is HSE06's by our DFT code. These values leave out spin–orbit coupling, which narrows the ground state's gap by 0.06 eV.", "A carrier is widely spread in the hybrid. In so small a cell its exchange with itself and the size correction then make its level too deep, so that isn't settled. In our tests such acceptors came out 0.15 to 0.35 eV deeper than measured.", "As the Fermi level rises through the gap, the defect's charge goes from 0 to −1. (0/−1) isn't settled, and came out 0.23 eV above the valence-band top and 0.50 eV below the conduction-band bottom. No positive state was found to be stable in the gap.", "Counting from the valence-band top, the study from r²SCAN+rVV10's energies, in the same gap, has (0/−1) at 0.13 eV.", "At a charge of −1, it has 4 Se at 2.48 Å, where Be had 4 Se at 2.26 Å. At a charge of 0, with one unpaired electron and 47% of the atoms' spin on seven Se, it has 4 Se at 2.50 Å, where Be had 4 Se at 2.26 Å.", "At a charge of 0 a carrier has a wide orbital, which in so small a cell gains up to 0.11 eV too much by exchange with itself, so it may be bound that much less.", "Not every starting structure settled in the search for a distortion that traps a hole at a charge of −1, so a lower state at a charge of 0 may have been missed."], "on_the_method": {"known_error": "Only two deep acceptors' levels were checked, which were 0.06 and 0.13 eV deeper than measured."}}, "run_times": {"this_property": ["Our DFT code, r²SCAN single point, 2 runs (8 atoms): 7 s (75 k-points) and 14 s (200 k-points) on 4 vCPUs (AMD EPYC).", "Our DFT code, r²SCAN single point with band energies, 3 runs (8 atoms, 147 k-points): from 9 s (bands at 3 k-points) to 18 s (bands at 70 k-points) on 4 vCPUs (AMD EPYC), summing to 37 s.", "Our DFT code, HSE06 single point with band energies, 2 runs (8 atoms, 75 k-points): 51 s (bands at 1 k-point) and 80 s (bands at 3 k-points) on 16 vCPUs (AMD EPYC).", "Our DFT code, HSE06 single point (8 atoms, 75 k-points): 19 s on 16 vCPUs (AMD EPYC).", "Our DFT code, r²SCAN single point with band energies (8 atoms, 147 k-points, bands at 4 k-points): 10 s on 4 vCPUs (Intel Xeon 6975P-C).", "Our DFT code, r²SCAN DFPT permittivity and Born charges with their ground state (8 atoms, 75 k-points): 32 min on 4 vCPUs (Intel Xeon Platinum 8124M).", "Our DFT code, r²SCAN DFPT Γ-point phonons with their ground state (8 atoms, 75 k-points): 54 min on 4 vCPUs (Intel Xeon 6975P-C).", "pydefect, finite-size charge corrections, 8 runs: 2 to 3 s each on 4 vCPUs (AMD EPYC), summing to 19 s.", "Its runs, timed or not, include those on the perfect crystal, and the semilocal search for the defect's structures."]}}